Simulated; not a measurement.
{"formula": "C4H5LiO2", "space_group": "C2/c", "property": "Bader charges", "method": {"name": "r²SCAN+rVV10, with Bader's analysis of the density", "program": "our DFT code", "known_error": "In our tests on over 100 crystals, our DFT code's and VASP's mean charges of an element differed by 0.01 e in the median, and by about 0.3 e at most, in perchlorates, where our DFT code's match a calculation with all the electrons."}, "notes": ["Sites are numbered by element in the order of the structure's list, and are given only where an element's atoms differ by 0.05 e or more.", "A Bader charge is not an oxidation state: in a salt it's usually smaller, and in an alloy it also counts how the atoms share the space.", "Our own script averages the atoms' charges, and gives any maximum of the density on a bond between two like atoms of a non-metal or metalloid to those atoms.", "The remaining notes are on the crystal's structure and ground state.", "The gap in r²SCAN+rVV10 is typically 20 to 30% too narrow, by our tests."], "values": {"mean_charges_e": {"Li": 0.9, "H": 0.04, "C": 0.39, "O": -1.35}, "charges_of_unlike_sites_e": {"H1": 0.03, "H2": 0.02, "H3": 0.04, "H4": 0.06, "H5": 0.07, "C1": -0.01, "C2": -0.07, "C3": -0.05, "C4": 1.7}, "mean_basin_volumes_Å3": {"Li": 3.1, "H": 6.7, "C": 9.4, "O": 16.2}}, "structure": {"cell": {"a": 21.005, "b": 5.039, "c": 8.522, "beta": 104.27}, "sites": [["Li", "8f", 0.2459, 0.1477, 0.1474], ["H", "8f", 0.0055, 0.2856, 0.1081], ["H", "8f", 0.0564, 0.0002, 0.1263], ["H", "8f", 0.0678, 0.2726, 0.0041], ["H", "8f", 0.1079, 0.4445, 0.7551], ["H", "8f", 0.1359, -0.0057, 0.3925], ["C", "8f", 0.0557, 0.2162, 0.1173], ["C", "8f", 0.1025, 0.3406, 0.2569], ["C", "8f", 0.1386, 0.2088, 0.3841], ["C", "8f", 0.1839, 0.3442, 0.5214], ["O", "8f", 0.1966, 0.4125, 0.0088], ["O", "8f", 0.2082, 0.2066, 0.6466]], "relaxed_in": "r²SCAN+rVV10", "starting_structure": "a measured one from the Crystallography Open Database"}, "ground_state": {"method": "r²SCAN+rVV10", "program": "our DFT code", "energy_above_hull_meV_per_atom": 129, "magnetic_order": "none"}, "notes_on_the_results": {"notes": ["The basins leave out 2% of the cell, where the density is under 0.001 electrons per bohr³.", "The remaining notes are on the crystal's structure and ground state.", "Its volume ends 8% smaller than in the measured structure from which it began. The calculation leaves out thermal and zero-point expansion."]}, "run_times": {"this_property": ["Our DFT code, r²SCAN+rVV10 single point with Bader charges (48 atoms, 96 k-points): 24 s on 16 vCPUs (AMD EPYC)."]}}